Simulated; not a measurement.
{"formula": "Ba2CuWO6", "space_group": "I4/mmm", "property": "band gap", "method": {"name": "HSE06, without phonons or spin–orbit coupling, but for the values that name the coupling", "program": "dft", "known_error": "In our tests on nine magnetic oxides of copper, HSE06's gap was always wider than the measured one, by 1.4 eV on average."}, "notes": ["Whether the gap is direct is judged in the zone of the magnetic cell, which is twice as large as the crystal's primitive cell and folds its bands.", "Excitations within a partly filled d shell can absorb light far below this gap.", "That is with the moments along c, and is only an estimate, since a magnet's band edges may be other states in the two methods.", "The remaining notes are on the crystal's structure and ground state.", "A measured crystal that otherwise matches it is reported with a distortion to a lower symmetry, which the calculated one lacks.", "r²SCAN can choose the wrong magnetic order, or give one to a crystal that really has none."], "values": {"band_gap_eV": 3.71, "gap_type": "indirect", "least_direct_gap_eV": 3.81, "band_gap_with_spin_orbit_eV": 3.7, "sizes_of_the_largest_moments_within_atomic_spheres_μB": {"Cu": 0.78}}, "structure": {"cell": {"a": 5.539, "c": 8.792}, "sites": [["Ba", "4d", 0, 0.5, 0.25], ["Cu", "2a", 0, 0, 0], ["W", "2b", 0, 0, 0.5], ["O", "4e", 0, 0, 0.2824], ["O", "8h", 0.2535, 0.2535, 0]], "relaxed_in": "r²SCAN", "starting_structure": "a measured one from the Crystallography Open Database"}, "ground_state": {"method": "r²SCAN", "program": "dft", "energy_above_hull_meV_per_atom": 12, "band_gap_eV": 1.4, "band_gap_with_spin_orbit_eV": 1.4, "magnetic_order": "antiferromagnetic"}, "notes_on_the_results": {"notes": ["The gap with spin–orbit coupling is HSE06's, less the 0.01 eV that the coupling takes from the gap in r²SCAN on this structure.", "The remaining notes are on the crystal's structure and ground state.", "The crystal's relaxation began in space group I4/m with 10 atoms in the primitive cell, and ended within 0.03 Å of the higher symmetry of space group I4/mmm."]}, "run_times": {"this_property": ["HSE06 single point with band energies (20 atoms, 32 k-points, bands at 8 k-points, spin-polarised): 69 s on 16 vCPUs (AMD EPYC)."]}}